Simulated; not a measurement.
{"formula": "AmI2", "space_group": "P2_1/c", "property": "effective masses", "method": {"name": "r²SCAN+rVV10 without spin–orbit coupling or phonons, as the bare bands' conductivity masses, averaged over each edge's carriers at 300 K", "program": "The DFT code and BoltzTraP2 26.3.1"}, "notes": ["A carrier's mass is the harmonic mean over directions.", "The distance to the next band is the least at one k-point, among the states within 0.1 eV of the edge.", "A density-of-states mass is that of one band with both spins which would hold as many carriers.", "The moments are held in their order, which a real crystal may have lost at 300 K. Another order, even of nearly the same energy, can halve or double a heavy mass.", "In reality an actinide's 5f bands are much changed by spin–orbit coupling and by correlation, which are left out, so the figures for any edge that is made of them are only a rough guide.", "Coordinates of k are in the reciprocal axes of the conventional cell.", "The remaining notes are on the crystal's structure and ground state.", "Nearly all the compounds of Am from which the hull is built are copies of like elements' compounds, so a missing competing phase is likelier than usual.", "In our tests against measurement, r²SCAN bound trivalent americium too weakly, by about 0.8 eV for each Am atom, and tetravalent by 0.4. So it can make americium divalent where it really isn't.", "r²SCAN puts the filled 5f levels of americium too high and the empty ones too low, so the real gap may be much wider than r²SCAN's, as it was by 1.5 to 2 eV in our tests of three dioxides.", "The ground state's two gaps alone don't show whether spin–orbit coupling has inverted the bands.", "With spin–orbit coupling a gap in r²SCAN+rVV10 is usually too narrow, unless the bands are inverted, so it needn't be nearer the real one than the gap without.", "r²SCAN+rVV10 can choose the wrong magnetic order, or give one to a crystal that really has none."], "caution": "Some of these results are doubtful; see the notes after them.", "structure": {"cell": {"a": 7.389, "b": 8.207, "c": 7.779, "beta": 97.52}, "sites": [["Am", "4e", 0.2069, 0.0558, 0.3082], ["I", "4e", 0.0865, 0.7241, 0.5025], ["I", "4e", 0.3993, 0.1068, 0.717]], "relaxed_in": "r²SCAN+rVV10", "starting_structure": "a measured one from the Crystallography Open Database"}, "values": {"electron_mass_mₑ": 0.77, "electron_masses_by_direction_mₑ": {"at 20° from [10−1]": 0.4, "at 17° from [101]": 0.87, "along b": 3.5}, "electron_density_of_states_mass_mₑ": 0.68, "effective_density_of_conduction_states_at_300_K_per_cm3": 1.4e+19, "conduction_bottom_at": "zone-boundary point k = (0.5, 0, 0)", "distance_to_the_next_conduction_band_of_its_spin_eV": 0.08, "distance_to_the_conduction_bottom_of_the_other_spin_eV": 0.85, "hole_mass_mₑ": 15, "hole_masses_by_direction_mₑ": {"along b": 13, "at 4° from [10−1]": 13, "at 7° from [101]": 22}, "hole_density_of_states_mass_mₑ": 11, "effective_density_of_valence_states_at_300_K_per_cm3": 9.4e+20, "valence_top_at": "Γ", "distance_to_the_next_valence_band_of_its_spin_eV": 0.0, "distance_to_the_valence_top_of_the_other_spin_eV": 2.36}, "ground_state": {"method": "r²SCAN+rVV10", "program": "dft", "energy_above_hull_meV_per_atom": 0, "magnetic_order": "ferromagnetic"}, "notes_on_the_results": {"notes": ["Spin–orbit coupling, which is left out, takes much of r²SCAN+rVV10's gap, so the real masses may be far from these, and even several times lighter.", "The gap of these bands, 1.16 eV, is well under HSE06's, 2.37, so their edges may be other states than the real ones, or have other shapes.", "The interpolation failed our checks on a uniform k-mesh of 120 points, so these masses are from one of 320, with any finer points near the band edges.", "The remaining notes are on the crystal's structure and ground state.", "Its volume ends 6% smaller than in the measured structure from which it began, which is beyond the usual error.", "The gap depends on the magnetic order: on the k-points of the final runs in r²SCAN+rVV10, an order with opposed spins at +4.2 meV per Am has a gap about 0.3 eV wider than the given order's."], "on_the_method": {"known_error": "We have no test on magnets or on bands as narrow as its holes', whose masses depend strongly on the functional, and whose real carriers often hop as small polarons."}}, "run_times": {"this_property": ["r²SCAN+rVV10 single point with band energies, 14 runs (12 atoms, 128 k-points, spin-polarised): from 1.8 min (bands at 40 k-points) to 19 min (bands at 375 k-points) on 16 vCPUs (AMD EPYC), summing to 82 min.", "BoltzTraP2, band interpolation and Boltzmann transport (12 atoms, 30 bands, 610 irreducible k-points): 40 s on 4 vCPUs (AMD EPYC).", "BoltzTraP2, band interpolation and Boltzmann transport (12 atoms, 30 bands, 1,889 irreducible k-points): 2.4 min on 32 vCPUs (AMD EPYC).", "Together these used 23 vCPU-hours."]}}